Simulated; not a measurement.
{"formula": "FrCo(SO4)2", "space_group": "P-1", "property": "relaxed structure and formation energy", "method": {"name": "r²SCAN+U (U = 2.3 eV on Co)", "program": "dft", "known_error": "On oxides and halides with a U in our tests, it missed measured formation enthalpies by 0.03 eV per atom and volumes by 1% on average."}, "notes": ["DFT took every step of the relaxation. No distortion of lower symmetry was looked for, except any that an order of spins or orbitals brings, so the crystal may be unstable against one.", "The values with spin–orbit coupling rest on a further run, with no atom moved and the spins started along c. All the others leave it out.", "The hull is built from a list of measured and predicted phases of these elements, in the same method. Most of those were relaxed by a learned potential and then loosely by DFT, which in a few left the potential's cell as it was.", "The energies of the metals with a U, and of O₂, F₂ and Cl₂, each have a shift that is fitted to measured formation enthalpies.", "A label such as O1 counts that element's sites, in the structure's order.", "Nearly all the compounds of Fr from which the hull is built are copies of like elements' compounds, so a missing competing phase is likelier than usual.", "Francium has no stable isotope, so this crystal is radioactive.", "Its gap is called direct or indirect in the zone of the magnetic cell, which is twice as large as the crystal's primitive cell and folds its bands.", "In our tests on oxides, the gap in r²SCAN with a U missed measured ones by 0.5 eV on average, and was about as often too wide as too narrow.", "r²SCAN+U can choose the wrong magnetic order, or give one to a crystal that really has none.", "With a U, an order of the d orbitals can distort a crystal far more than it really does."], "caution": "Some of these results are doubtful; see the notes after them.", "values": {"formation_energy_eV_per_atom": -1.629, "energy_above_hull_meV_per_atom": 5, "band_gap_eV": 1.43, "gap_is_direct": true, "least_direct_gap_eV": 1.43, "density_g_per_cm3": 4.21, "volume_Å3_per_atom": 15.59, "magnetic_order": "antiferromagnetic", "kind_of_order_is_decided_in_this_method": false, "net_moment_μB_per_formula_unit": 0.0, "formation_energy_with_spin_orbit_eV_per_atom": -1.629, "band_gap_with_spin_orbit_eV": 1.41, "dimensions_of_bonding": 3, "is_polar": false, "nearest_neighbours_Å": {"S–O": 1.46, "Co–O": 1.92, "Fr–O": 3.15}, "neighbours": {"Fr": "12 O (6 at 3.15 to 3.16 and 6 at 3.70 to 3.78 Å)", "Co": "6 O (2 at 1.92, 2 at 2.01 and 2 at 2.03 Å) [CoO₆ octahedron]", "S": "4 O at 1.46 to 1.50 Å", "O1": "1 S at 1.48 Å, 1 Co at 2.01 Å (S–O–Co 138°) and 1 Fr at 3.70 Å", "O2 and O4": "1 S at 1.47 to 1.50 Å and 1 Co at 1.92 to 2.03 Å (S–O–Co 140 to 141°)", "O3": "1 S at 1.46 Å and 3 Fr (1 at 3.15 and 2 at 3.16 Å)"}, "shortest_distances_of_other_pairs_Å": {"Fr–S": 4.01}, "lowest_mixture_of_other_formulas": [{"formula": "CoSO4", "space_group": "Cmcm", "share_of_atoms": 0.5, "formation_energy_eV_per_atom": -1.553, "structure_is_from": "the Materials Project"}, {"formula": "Fr2S2O7", "space_group": "P-1", "share_of_atoms": 0.458, "formation_energy_eV_per_atom": -1.871, "structure_is_by_analogy": true}, {"formula": "O2", "share_of_atoms": 0.042}], "energy_above_that_mixture_meV_per_atom": 5}, "structure": {"cell": {"a": 4.838, "b": 4.863, "c": 9.103, "alpha": 89.06, "beta": 88.93, "gamma": 60.9}, "sites": [["Fr", "1a", 0, 0, 0], ["Co", "1b", 0, 0, 0.5], ["S", "2i", 0.3292, 0.3411, 0.3172], ["O", "2i", 0.0638, 0.6438, 0.3689], ["O", "2i", 0.2804, 0.076, 0.3746], ["O", "2i", 0.3313, 0.3339, 0.1574], ["O", "2i", 0.3661, 0.7029, 0.629]], "relaxed_in": "r²SCAN+U (U = 2.3 eV on Co)", "before_relaxation": {"source": "a guess, made by putting other elements into another crystal's structure, with its cell estimated from like compounds, by learned potentials and a fit to DFT's volumes", "space_group": "P-3", "cell": {"a": 4.772, "c": 8.819}, "sites": [["Fr", "1a", 0, 0, 0], ["Co", "1b", 0, 0, 0.5], ["S", "2d", "1/3", "2/3", 0.3179], ["O", "2d", "1/3", "2/3", 0.1527], ["O", "6g", 0.0594, 0.3512, 0.372]]}}, "notes_on_the_results": {"notes": ["The crystal's relaxation began in space group P-3 with 12 atoms in the primitive cell, and didn't keep that symmetry.", "Through its 6 O, Co shares corners with 6 S. Through its 4 O, S shares corners with 3 Co. That count leaves out Fr.", "The formation energy is relative to bcc Fr (a calculated form, as the solid has never been made), Co's fitted energy, orthorhombic S₈ and O₂'s fitted energy.", "No other structure of this formula was found to lie lower.", "Occupations of the d shells' natural orbitals, out of 1 for each spin, with U = 2.3 eV on Co: Co, majority 1.00 × 3, 0.99 × 2 and minority 1.00, 0.34, 0.19, 0.18, 0.12.", "The electrons with a U may settle in several states, and this is the lowest that a search found in this cell. The orbitals with a U have less symmetry than the starting structure, and the atoms were free to follow."]}, "run_times": {"relaxation_and_ground_state": ["r²SCAN+U single point, 9 runs (12 atoms): from 8 s (40 k-points, light settings) to 2.0 min (75 k-points, spin-polarised) on 4 vCPUs, summing to 11 min.", "r²SCAN+U single point, 20 runs (spin-polarised): from 8 s (24 atoms, 16 k-points, light settings) to 2.7 min (24 atoms, 96 k-points) on 16 vCPUs, summing to 13 min.", "r²SCAN+U search for the lowest filling of the orbitals, 3 runs (spin-polarised, light settings): from 74 s to 7.6 min (both of those: 12 atoms, 18 k-points) on 4 vCPUs, summing to 11 min.", "r²SCAN+U relaxation, 7 runs: from 58 s (12 atoms, 60 k-points, spin-polarised, 2 steps) to 8.6 min (24 atoms, 36 k-points, spin-polarised, 17 steps) on 16 vCPUs, summing to 17 min.", "r²SCAN+U relaxation, stopped by an error (12 atoms, 60 k-points, spin-polarised, 30 steps): 11 min on 16 vCPUs (Intel Xeon).", "r²SCAN+U single point with band energies, 3 runs (24 atoms, spin-polarised): from 28 s (16 k-points, bands at 14 k-points) to 2.3 min (96 k-points, bands at 83 k-points) on 16 vCPUs, summing to 4.8 min.", "r²SCAN+U+SOC single point with band energies (24 atoms, 16 k-points, bands at 14 k-points): 2.6 min on 16 vCPUs (AMD EPYC).", "Together these used 14 vCPU-hours."]}}